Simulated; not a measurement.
{"formula": "RbNaS", "space_group": "P4/nmm", "property": "point defect", "of": {"defect": "Na on Rb's site"}, "method": {"name": "HSE06 supercell at one k-point, with the atoms held where r²SCAN+rVV10 left them after a search in PBEsol, and corrected for its size", "program": "VASP 6.6.1, with our DFT code for the band gap and the permittivities, and pydefect 0.10.1 for the correction", "known_error": "This sort of defect wasn't checked systematically, but donors' levels deeper than 0.1 eV were 0.3 eV from measured ones on average, and anion vacancies' 0.5 eV; it binds localised holes less deeply than our study in r²SCAN, by up to 2 eV in the widest gaps."}, "notes": ["Charges from +2 to −2 were calculated, in a supercell of 48 atoms whose images lie 12.0 Å apart. There, at one mean-value k-point, away from Γ, VASP relaxed 19 defect structures with PBEsol, and then, with r²SCAN+rVV10, the best at each charge that the defect held. A relaxation stops, often at its first step in the second functional, once it is predicted to gain under 4 meV more in the first or 8 meV in the second, and that gain is counted. One that runs out of steps may have up to 50 meV left. The size correction (after Kumagai and Oba) uses a static permittivity of 6.9 to 7.6 by axis.", "An electron that might trap itself beside it wasn't sought.", "The remaining notes are on the crystal's structure and ground state.", "The gap in r²SCAN+rVV10 is typically 20 to 30% too narrow, by our tests."], "caution": "Some of these results are doubtful; see the notes after them.", "values": {"stable_charges": null, "transition_levels": null}, "structure": {"origin_choice": 2, "cell": {"a": 4.664, "c": 7.508}, "sites": [["Rb", "2c", 0.25, 0.25, 0.3509], ["Na", "2a", 0.75, 0.25, 0], ["S", "2c", 0.25, 0.25, 0.7943]], "relaxed_in": "r²SCAN+rVV10", "starting_structure": "a measured one from the Crystallography Open Database"}, "ground_state": {"method": "r²SCAN+rVV10", "program": "our DFT code", "energy_above_hull_meV_per_atom": 0, "magnetic_order": "none"}, "notes_on_the_results": {"notes": ["VASP then ran HSE06 on two of the defect's structures and on the perfect cell, with the atoms held. Those are the states that were stable in r²SCAN or might become so, and the hybrid hasn't tested any other charge. The valence-band top is the perfect cell's highest level, moved by r²SCAN's step from its k-point to the true top, and the gap of 3.5 eV is HSE06's by our DFT code.", "Its levels in HSE06 aren't settled, since the study in r²SCAN, with self-interaction taken out, traps a hole on it, and the hybrid binds it less than that study does, and by under 0.6 eV if at all, on a structure from that study.", "Counting from the valence-band top, the study from r²SCAN+rVV10's energies, in the same gap, has (+1/0) at 0.36 eV. That study's energy at a charge of +1 isn't plain r²SCAN's, whose self-interaction tends to spread a carrier. The trapped hole's energy is taken from its orbital, as calculated in the same structure without that carrier.", "These further numbers aren't settled. By HSE06's own states, at +1 and 0, (+1/0) lies 0.12 eV inside the valence band, and the charge is 0 throughout the gap. The energy of so spread a hole depends on the cell. At its one k-point, the perfect crystal's highest filled level lies 0.10 eV below the valence-band top, and the hole gains up to 0.10 eV by exchange with itself.", "The remaining notes are on the crystal's structure and ground state.", "Learned potentials relaxed some other structures of this formula and put them higher, and DFT didn't calculate them, so one may still be lower."]}, "run_times": {"this_property": ["Our DFT code, r²SCAN single point, 2 runs (6 atoms): 6 s (75 k-points) and 9 s (256 k-points) on 4 vCPUs (AMD EPYC).", "Our DFT code, r²SCAN single point with band energies, 3 runs (6 atoms, 75 k-points): from 4 s (bands at 5 k-points) to 10 s (bands at 63 k-points) on 4 vCPUs (AMD EPYC), summing to 22 s.", "Our DFT code, HSE06 single point (6 atoms, 32 k-points): 8 s on 16 vCPUs (Intel Xeon).", "Our DFT code, r²SCAN single point with band energies (6 atoms, 128 k-points, bands at 4 k-points): 5 s on 4 vCPUs (Intel Xeon).", "Our DFT code, r²SCAN DFPT Γ-point phonons, permittivity and Born charges with their ground state (6 atoms, 75 k-points, further k-points of its own for the field's response): 22 s on 4 vCPUs (Intel Xeon).", "pydefect, finite-size charge corrections, 25 runs: 2 to 4 s each on 4 vCPUs, summing to 60 s.", "Its runs, timed or not, include those on the perfect crystal, and the semilocal search for the defect's structures."]}}